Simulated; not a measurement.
{"formula": "NaN3", "space_group": "R-3m", "property": "band gap under pressure", "method": {"name": "r²SCAN, from cells of slightly less and more volume with the shape and atoms relaxed, at 0 K", "program": "dft", "known_error": "In our tests of r²SCAN on nine mostly stiff crystals without moments, the gap's dE/d ln V was on average 1.0 eV from the measured one and its dE/dP 7 meV per GPa, though a soft crystal's error per GPa can be many times that."}, "notes": ["The remaining notes are on the crystal's structure and ground state.", "r²SCAN makes azides too stable beside N₂. So an azide can seem stable though the real one would release energy by giving off N₂.", "The gap in r²SCAN is typically 20 to 30% too narrow, by our tests."], "caution": "Some of these results are doubtful; see the notes after them.", "structure": {"cell": {"a": 3.61, "c": 15.251}, "sites": [["Na", "3a", 0, 0, 0], ["N", "3b", 0, 0, 0.5], ["N", "6c", 0, 0, 0.4231]], "relaxed_in": "r²SCAN", "starting_structure": "a measured one from the Crystallography Open Database"}, "values": {"gap_slope_with_pressure_meV_per_GPa": -50.7, "gap_slope_with_log_volume_eV": 1.31, "least_direct_gap_slope_with_log_volume_eV": 0.79, "hydrostatic_bulk_modulus_GPa": 25.8}, "measured": ["Measured on NaN3 (C2/m): bulk modulus 17.56 GPa (equation of state)."], "ground_state": {"method": "r²SCAN", "program": "dft", "energy_above_hull_meV_per_atom": 0, "band_gap_eV": 4.48, "magnetic_order": "none"}, "notes_on_the_results": {"notes": ["With 2% less and more volume (steps of 0.02 in ln V), and the shape and atoms relaxed, the pressure changes by +0.54 and −0.49 GPa, which is a bulk modulus of 25.8 GPa. Each 1% of volume changes a by 0.47% and c by 0.05%.", "The r²SCAN gap changes by −27 meV when squeezed and by +25 meV when stretched, so dE/d ln V is 1.31 eV and dE/dP is −50.7 meV per GPa.", "The least direct gap changes by −17 meV when squeezed and by +15 meV when stretched, so its dE/d ln V is 0.79 eV and its dE/dP is −30.7 meV per GPa.", "In this method a strain lowers the structure's energy, so it is mechanically unstable, and these results are for it with its symmetry kept.", "A slope of under 1 eV in the volume is within the method's error, so even its sign is unsure."]}, "run_times": {"this_property": ["r²SCAN relaxation in a fixed cell, 5 runs (4 atoms, 700 k-points): from 6 s (1 step) to 9 s (4 steps) on 4 vCPUs (AMD EPYC), summing to 37 s.", "r²SCAN single point with band energies, 3 runs (4 atoms, 196 k-points, bands at 52 k-points): 5 to 6 s each on 4 vCPUs (AMD EPYC), summing to 17 s.", "Together these used 3.6 vCPU-minutes."]}}